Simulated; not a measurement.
{"formula": "CsMn2P2", "space_group": "I4/mmm", "property": "magnetic moments under pressure", "method": {"name": "r²SCAN, from cells of slightly less and more volume with the shape and atoms relaxed, at 0 K", "program": "dft", "known_error": "In our tests of r²SCAN on three strongly magnetic metals, the net moment's fall with pressure was within 12% of the measured one in two of them, but three times too small in YFe₂, and in 29 crystals whose d ln m/d ln V was 1 or more, another meta-GGA found no magnetic order in half, and typically differed by a factor of two in the rest."}, "notes": ["r²SCAN can give V, Cr or Mn moments that are too large, or that the real metal lacks, and may then make it far too soft. In one test, on ten metals in which a third or more of the atoms were of those elements and had at least 1 μB, three bulk moduli were 24 to 43% below the measured ones, and the rest within 18%.", "The remaining notes are on the crystal's structure and ground state.", "r²SCAN can give a metal moments that are too large, or that the real one lacks, and can choose the wrong order.", "r²SCAN's large moments on Mn made several metals' volumes over 5% too large in our tests."], "structure": {"cell": {"a": 4.178, "c": 13.954}, "sites": [["Cs", "2a", 0, 0, 0], ["Mn", "4d", 0, 0.5, 0.25], ["P", "4e", 0, 0, 0.3319]], "relaxed_in": "r²SCAN", "starting_structure": "a measured one from the Crystallography Open Database"}, "values": {"log_moment_slope_with_log_volume": 0.34, "hydrostatic_bulk_modulus_GPa": 30.0}, "ground_state": {"method": "r²SCAN", "program": "dft", "energy_above_hull_meV_per_atom": 0, "magnetic_order": "antiferromagnetic"}, "notes_on_the_results": {"notes": ["With 2% less and more volume (steps of 0.02 in ln V), and the shape and atoms relaxed, in the same magnetic order, the pressure changes by +0.63 and −0.57 GPa, which is a bulk modulus of 30.0 GPa. Each 1% of volume changes a by 0.26% and c by 0.48%.", "The integral of the spin density's size, which is 1.62 μB per atom, changes by −0.69% when squeezed and by +0.67% when stretched, so d ln m/d ln V is 0.34."]}, "run_times": {"this_property": ["r²SCAN relaxation in a fixed cell, 5 runs (10 atoms, 392 k-points, spin-polarised): from 9 s (1 step) to 15 s (3 steps) on 16 vCPUs (AMD EPYC), summing to 59 s."]}}